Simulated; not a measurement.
{"formula": "Cs6Au2HCl3", "space_group": "C2/m", "property": "electric field gradients and quadrupole couplings", "method": {"name": "r²SCAN+rVV10", "program": "dft", "known_error": "These runs use's own PAW data, which differ from the ground state's."}, "notes": ["The gradients are for atoms at rest. Vzz is the tensor's principal value of largest size. A coupling is the size of eQVzz/h, for the isotope's tabulated quadrupole moment Q (Stone, IAEA, INDC(NDS)-0833, 2021). A site's number counts its element's sites in the structure's order.", "Spin–orbit coupling is left out, which can move the gradients at and beside Au. In our tests it moved some heavy elements' by next to nothing, and Bi's in Bi₂Se₃ by over half.", "Our tests had no ²H.", "The remaining notes are on the crystal's structure and ground state.", "In our tests on compounds of Rh, Ir, Pd, Pt or Au with oxygen or a halogen, the gap in r²SCAN+rVV10 was typically 30 to 50% narrower than HSE06's, which may itself be too wide."], "values": {"sites": {"Cs1": {"Vzz_1e21_V_per_m2": -1.33, "asymmetry": 0.56, "isotope": "133Cs", "quadrupole_coupling_size_MHz": 0.111, "highest_NQR_line_MHz": 0.023}, "Cs2": {"Vzz_1e21_V_per_m2": 1.56, "asymmetry": 0.11, "isotope": "133Cs", "quadrupole_coupling_size_MHz": 0.129, "highest_NQR_line_MHz": 0.028}, "Au": {"Vzz_1e21_V_per_m2": -0.29, "asymmetry": 0.45, "Vzz_axis": "along c", "isotope": "197Au", "quadrupole_coupling_size_MHz": 3.89, "highest_NQR_line_MHz": 2.01}, "H": {"Vzz_1e21_V_per_m2": 0.01, "asymmetry": 0.12, "isotope": "2H", "quadrupole_coupling_size_MHz": 0.0007, "highest_NQR_line_MHz": 0.0006}, "Cl1": {"Vzz_1e21_V_per_m2": 0.88, "asymmetry": 0.46, "isotope": "35Cl", "quadrupole_coupling_size_MHz": 1.74, "highest_NQR_line_MHz": 0.899}, "Cl2": {"Vzz_1e21_V_per_m2": -0.4, "asymmetry": 0.6, "isotope": "35Cl", "quadrupole_coupling_size_MHz": 0.782, "highest_NQR_line_MHz": 0.413}}}, "structure": {"cell": {"a": 8.466, "b": 14.643, "c": 8.505, "beta": 109.44}, "sites": [["Cs", "4i", 0.2281, 0, 0.748], ["Cs", "8j", 0.24, 0.1573, 0.2497], ["Au", "4g", 0, 0.3351, 0], ["H", "2a", 0, 0, 0], ["Cl", "2d", 0, 0.5, 0.5], ["Cl", "4h", 0, 0.1736, 0.5]], "relaxed_in": "r²SCAN+rVV10", "starting_structure": "a calculated one from the Alexandria database"}, "ground_state": {"method": "r²SCAN+rVV10", "program": "dft", "energy_above_hull_meV_per_atom": 70, "magnetic_order": "none"}, "notes_on_the_results": {"notes": ["By Löwdin's projections in the DFT code, Au's d orbitals hold 9.82 electrons, and dxy + dx²−y² − (dxz + dyz)/2 − dz² is 0.00, with z along the axis of Vzz. These counts move charge from anions to cations, so they compare only between sites with like neighbours, and to about 0.03 electron. A positive imbalance makes Vzz more positive, but uneven p orbitals, which aren't counted, often outweigh it.", "The gradient at Au is less sure than the known error says. Those of linear gold(I) were 11 to 38% too small, and those of square-planar gold(III) up to 1.9 mm/s off, most of all where the measured one is near zero."]}, "run_times": {"this_property": ["r²SCAN+rVV10 single point with electric field gradients (12 atoms, 84 k-points): 25 s on 4 vCPUs (Intel Xeon).", "r²SCAN+rVV10 single point (12 atoms, 84 k-points): 11 s on 16 vCPUs (AMD EPYC).", "Together these used 4.6 vCPU-minutes."]}}